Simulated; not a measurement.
{"series": "the reactions of one O vacancy (at O95, a vacancy of O) in a stack of amorphous Al₂O₃ on amorphous InGa₃Zn₂O₈, by the reagent", "what_changes": "the reagent", "about": "These values are gathered from the members' own records, and the series may have further members that aren't given here. A pair of members is compared in the methods that have both. The methods disagree on it if two put it in opposite orders, each by more than any stated margin, and it's otherwise too close to tell if one is within that margin. Signs are counted likewise. A percentage is null where the mean size is within the margin. Agreement between methods doesn't show that they're right.", "quantities": [{"quantity": "the barrier from the start, in eV", "methods_and_checks": [{"for": ["H that leaves", "a proton that strips its H"], "about": "Plane-wave PAW DFT, with waves that fade out about a cutoff of 510 eV and end at 561, the one k-point (¼, ¼, ¼) and 0.01 eV of Gaussian smearing. A learned potential proposed each route, and r²SCAN and HSE06 each relaxed its ends and its elastic band, unless a member's note says otherwise. The other hybrids are single points on HSE06's path, and the other functionals on r²SCAN's. Each member has its own lowest route, so the partner atoms can differ, as well as what the series changes. A route has a start and an end. Each is this route's own local minimum, with the reactants or the products side by side, and their lowest form can lie well under it. Against 10 measured activation energies of H₂'s reaction with dangling bonds and of the H's loss, with zero-point terms, HSE06 was 0.35 eV off on average (16% of their size). That missed our marks, but beat predicting no change between like cases. The others' mean misses were: HISS 0.36 eV (17%), r²SCAN 0.39 eV (18%). At the Si and Ge of a channel, its barriers counted from H₂ in the gas were on average 0.33 eV too low (21%), and its energies to free an H atom 0.48 eV too high (18%). Some of the measured barriers count from H₂ dissolved in the oxide, which could move that first error by 0.1 eV (6%) either way. Those are all in Si, SiGe, SiC or SiO₂, and no other material's, passivant's or step's energy was checked."}, {"for": ["H₂"], "about": "Plane-wave PAW DFT, with waves that fade out about a cutoff of 510 eV and end at 561, the one k-point (¼, ¼, ¼) and 0.01 eV of Gaussian smearing. A learned potential proposed each route, and r²SCAN and HSE06 each relaxed its ends and its elastic band, unless a member's note says otherwise. The other hybrids are single points on HSE06's path, and the other functionals on r²SCAN's. Each member has its own lowest route, so the partner atoms can differ, as well as what the series changes. A route has a start and an end. Each is this route's own local minimum, with the reactants or the products side by side, and their lowest form can lie well under it. A site alone was relaxed once from the clean stack's structure, with no search for lower forms. Against 10 measured activation energies of H₂'s reaction with dangling bonds and of the H's loss, with zero-point terms, HSE06 was 0.35 eV off on average (16% of their size). That missed our marks, but beat predicting no change between like cases. The others' mean misses were: HISS 0.36 eV (17%), r²SCAN 0.39 eV (18%). At the Si and Ge of a channel, its barriers counted from H₂ in the gas were on average 0.33 eV too low (21%), and its energies to free an H atom 0.48 eV too high (18%). Some of the measured barriers count from H₂ dissolved in the oxide, which could move that first error by 0.1 eV (6%) either way. Those are all in Si, SiGe, SiC or SiO₂, and no other material's, passivant's or step's energy was checked."}], "members": [{"member": "H that leaves", "note": "The step is H in the O vacancy → the vacancy + H on a nearby anion, in a cell of charge +1. In HSE06 the path passes a well of at least 0.41 eV, so it is more than one step, and only one of its tops was climbed. In r²SCAN the program warned that an end may lie above its minimum, which would make the barrier from it too low. In r²SCAN the path passes a well of at least 0.40 eV, so it is more than one step, and only one of its tops was climbed. In r²SCAN the path dips at least 0.07 eV under its end on that side of the top, so the barrier from that dip is higher. In r²SCAN another route's end, with the products placed otherwise, lies 0.12 eV under this one's, so the barrier from there is that much higher. The two paths differ in whether Ga29–O64 changes, so some of the functionals' spread may come from that.", "HSE06": 1.35, "HISS": 1.66, "r²SCAN": 1.24}, {"member": "H₂", "note": "The step is the O vacancy + H₂ → 2 H on its cations. The two paths differ in whether Ga29–O261 changes, so some of the functionals' spread may come from that.", "HSE06": 1.22, "HISS": 1.3, "r²SCAN": 1.14, "r²SCAN+rVV10": 1.14, "RPBE": 1.16}, {"member": "a proton that strips its H", "note": "The step is H in the O vacancy + H on a nearby anion → the vacancy + H₂, in a cell of charge +2. In r²SCAN another route's start, with the reactants placed otherwise, lies 0.07 eV under this one's, so the barrier from there is that much higher.", "HSE06": 1.26, "HISS": 1.38, "r²SCAN": 1.16}], "agreement": {"margin": 0.05, "all methods": {"on_each_member's_sign": {"agree": 3, "disagree": 0}, "on_each_pair's_order": {"agree": 2, "disagree": 0, "too_close_to_tell": 1}}, "HISS against HSE06": {"on_each_member's_sign": {"agree": 3, "disagree": 0}, "on_each_pair's_order": {"agree": 2, "disagree": 0, "too_close_to_tell": 1}, "mean_difference": 0.17, "mean_absolute_difference_as_percent_of_the_mean_size": 13.3, "mean_absolute_difference_in_changes_between_members_as_percent_of_their_mean_size": 176.9}, "r²SCAN against HSE06": {"on_each_member's_sign": {"agree": 3, "disagree": 0}, "on_each_pair's_order": {"agree": 2, "disagree": 0, "too_close_to_tell": 1}, "mean_difference": -0.0967, "mean_absolute_difference_as_percent_of_the_mean_size": 7.6, "mean_absolute_difference_in_changes_between_members_as_percent_of_their_mean_size": 23.1}}}, {"quantity": "the reverse barrier, in eV", "methods_and_checks": [{"for": ["H that leaves", "a proton that strips its H"], "about": "Plane-wave PAW DFT, with waves that fade out about a cutoff of 510 eV and end at 561, the one k-point (¼, ¼, ¼) and 0.01 eV of Gaussian smearing. A learned potential proposed each route, and r²SCAN and HSE06 each relaxed its ends and its elastic band, unless a member's note says otherwise. The other hybrids are single points on HSE06's path, and the other functionals on r²SCAN's. Each member has its own lowest route, so the partner atoms can differ, as well as what the series changes. A route has a start and an end. Each is this route's own local minimum, with the reactants or the products side by side, and their lowest form can lie well under it. Against 10 measured activation energies of H₂'s reaction with dangling bonds and of the H's loss, with zero-point terms, HSE06 was 0.35 eV off on average (16% of their size). That missed our marks, but beat predicting no change between like cases. The others' mean misses were: HISS 0.36 eV (17%), r²SCAN 0.39 eV (18%). At the Si and Ge of a channel, its barriers counted from H₂ in the gas were on average 0.33 eV too low (21%), and its energies to free an H atom 0.48 eV too high (18%). Some of the measured barriers count from H₂ dissolved in the oxide, which could move that first error by 0.1 eV (6%) either way. Those are all in Si, SiGe, SiC or SiO₂, and no other material's, passivant's or step's energy was checked."}, {"for": ["H₂"], "about": "Plane-wave PAW DFT, with waves that fade out about a cutoff of 510 eV and end at 561, the one k-point (¼, ¼, ¼) and 0.01 eV of Gaussian smearing. A learned potential proposed each route, and r²SCAN and HSE06 each relaxed its ends and its elastic band, unless a member's note says otherwise. The other hybrids are single points on HSE06's path, and the other functionals on r²SCAN's. Each member has its own lowest route, so the partner atoms can differ, as well as what the series changes. A route has a start and an end. Each is this route's own local minimum, with the reactants or the products side by side, and their lowest form can lie well under it. A site alone was relaxed once from the clean stack's structure, with no search for lower forms. Against 10 measured activation energies of H₂'s reaction with dangling bonds and of the H's loss, with zero-point terms, HSE06 was 0.35 eV off on average (16% of their size). That missed our marks, but beat predicting no change between like cases. The others' mean misses were: HISS 0.36 eV (17%), r²SCAN 0.39 eV (18%). At the Si and Ge of a channel, its barriers counted from H₂ in the gas were on average 0.33 eV too low (21%), and its energies to free an H atom 0.48 eV too high (18%). Some of the measured barriers count from H₂ dissolved in the oxide, which could move that first error by 0.1 eV (6%) either way. Those are all in Si, SiGe, SiC or SiO₂, and no other material's, passivant's or step's energy was checked."}], "members": [{"member": "H that leaves", "note": "The step is H in the O vacancy → the vacancy + H on a nearby anion, in a cell of charge +1. In HSE06 the path passes a well of at least 0.41 eV, so it is more than one step, and only one of its tops was climbed. In r²SCAN the program warned that an end may lie above its minimum, which would make the barrier from it too low. In r²SCAN the path passes a well of at least 0.40 eV, so it is more than one step, and only one of its tops was climbed. In r²SCAN the path dips at least 0.07 eV under its end on that side of the top, so the barrier from that dip is higher. In r²SCAN another route's end, with the products placed otherwise, lies 0.12 eV under this one's, so the barrier from there is that much higher. The two paths differ in whether Ga29–O64 changes, so some of the functionals' spread may come from that.", "HSE06": 1.7, "HISS": 1.85, "r²SCAN": 1.54}, {"member": "H₂", "note": "The step is the O vacancy + H₂ → 2 H on its cations. The two paths differ in whether Ga29–O261 changes, so some of the functionals' spread may come from that.", "HSE06": 0.88, "HISS": 0.95, "r²SCAN": 0.84, "r²SCAN+rVV10": 0.83, "RPBE": 0.69}, {"member": "a proton that strips its H", "note": "The step is H in the O vacancy + H on a nearby anion → the vacancy + H₂, in a cell of charge +2. In r²SCAN another route's start, with the reactants placed otherwise, lies 0.07 eV under this one's, so the barrier from there is that much higher.", "HSE06": 0.19, "HISS": 0.29, "r²SCAN": 0.13}], "agreement": {"margin": 0.05, "all methods": {"on_each_member's_sign": {"agree": 3, "disagree": 0}, "on_each_pair's_order": {"agree": 3, "disagree": 0}}, "HISS against HSE06": {"on_each_member's_sign": {"agree": 3, "disagree": 0}, "on_each_pair's_order": {"agree": 3, "disagree": 0}, "mean_difference": 0.107, "mean_absolute_difference_as_percent_of_the_mean_size": 11.6, "mean_absolute_difference_in_changes_between_members_as_percent_of_their_mean_size": 5.3}, "r²SCAN against HSE06": {"on_each_member's_sign": {"agree": 3, "disagree": 0}, "on_each_pair's_order": {"agree": 3, "disagree": 0}, "mean_difference": -0.0867, "mean_absolute_difference_as_percent_of_the_mean_size": 9.4, "mean_absolute_difference_in_changes_between_members_as_percent_of_their_mean_size": 7.9}}}, {"quantity": "the reaction energy, in eV", "methods_and_checks": [{"for": ["H that leaves", "a proton that strips its H"], "about": "Plane-wave PAW DFT, with waves that fade out about a cutoff of 510 eV and end at 561, the one k-point (¼, ¼, ¼) and 0.01 eV of Gaussian smearing. A learned potential proposed each route, and r²SCAN and HSE06 each relaxed its ends and its elastic band, unless a member's note says otherwise. The other hybrids are single points on HSE06's path, and the other functionals on r²SCAN's. Each member has its own lowest route, so the partner atoms can differ, as well as what the series changes. A route has a start and an end. Each is this route's own local minimum, with the reactants or the products side by side, and their lowest form can lie well under it. Against 10 measured activation energies of H₂'s reaction with dangling bonds and of the H's loss, with zero-point terms, HSE06 was 0.35 eV off on average (16% of their size). That missed our marks, but beat predicting no change between like cases. The others' mean misses were: HISS 0.36 eV (17%), r²SCAN 0.39 eV (18%). At the Si and Ge of a channel, its barriers counted from H₂ in the gas were on average 0.33 eV too low (21%), and its energies to free an H atom 0.48 eV too high (18%). Some of the measured barriers count from H₂ dissolved in the oxide, which could move that first error by 0.1 eV (6%) either way. Those are all in Si, SiGe, SiC or SiO₂, and no other material's, passivant's or step's energy was checked."}, {"for": ["H₂"], "about": "Plane-wave PAW DFT, with waves that fade out about a cutoff of 510 eV and end at 561, the one k-point (¼, ¼, ¼) and 0.01 eV of Gaussian smearing. A learned potential proposed each route, and r²SCAN and HSE06 each relaxed its ends and its elastic band, unless a member's note says otherwise. The other hybrids are single points on HSE06's path, and the other functionals on r²SCAN's. Each member has its own lowest route, so the partner atoms can differ, as well as what the series changes. A route has a start and an end. Each is this route's own local minimum, with the reactants or the products side by side, and their lowest form can lie well under it. A site alone was relaxed once from the clean stack's structure, with no search for lower forms. Against 10 measured activation energies of H₂'s reaction with dangling bonds and of the H's loss, with zero-point terms, HSE06 was 0.35 eV off on average (16% of their size). That missed our marks, but beat predicting no change between like cases. The others' mean misses were: HISS 0.36 eV (17%), r²SCAN 0.39 eV (18%). At the Si and Ge of a channel, its barriers counted from H₂ in the gas were on average 0.33 eV too low (21%), and its energies to free an H atom 0.48 eV too high (18%). Some of the measured barriers count from H₂ dissolved in the oxide, which could move that first error by 0.1 eV (6%) either way. Those are all in Si, SiGe, SiC or SiO₂, and no other material's, passivant's or step's energy was checked."}], "members": [{"member": "H that leaves", "note": "The step is H in the O vacancy → the vacancy + H on a nearby anion, in a cell of charge +1. In HSE06 the path passes a well of at least 0.41 eV, so it is more than one step, and only one of its tops was climbed. In r²SCAN the program warned that an end may lie above its minimum, which would make the barrier from it too low. In r²SCAN the path passes a well of at least 0.40 eV, so it is more than one step, and only one of its tops was climbed. In r²SCAN the path dips at least 0.07 eV under its end on that side of the top, so the barrier from that dip is higher. In r²SCAN another route's end, with the products placed otherwise, lies 0.12 eV under this one's, so the barrier from there is that much higher. The two paths differ in whether Ga29–O64 changes, so some of the functionals' spread may come from that.", "HSE06": -0.34, "HISS": -0.19, "r²SCAN": -0.29}, {"member": "H₂", "note": "The step is the O vacancy + H₂ → 2 H on its cations. The two paths differ in whether Ga29–O261 changes, so some of the functionals' spread may come from that.", "HSE06": 0.34, "HISS": 0.35, "r²SCAN": 0.31, "r²SCAN+rVV10": 0.31, "RPBE": 0.47}, {"member": "a proton that strips its H", "note": "The step is H in the O vacancy + H on a nearby anion → the vacancy + H₂, in a cell of charge +2. In r²SCAN another route's start, with the reactants placed otherwise, lies 0.07 eV under this one's, so the barrier from there is that much higher.", "HSE06": 1.07, "HISS": 1.09, "r²SCAN": 1.04}], "agreement": {"margin": 0.05, "all methods": {"on_each_member's_sign": {"agree": 3, "disagree": 0}, "on_each_pair's_order": {"agree": 3, "disagree": 0}}, "HISS against HSE06": {"on_each_member's_sign": {"agree": 3, "disagree": 0}, "on_each_pair's_order": {"agree": 3, "disagree": 0}, "mean_difference": 0.06, "mean_absolute_difference_as_percent_of_the_mean_size": 10.3, "mean_absolute_difference_in_changes_between_members_as_percent_of_their_mean_size": 9.9}, "r²SCAN against HSE06": {"on_each_member's_sign": {"agree": 3, "disagree": 0}, "on_each_pair's_order": {"agree": 3, "disagree": 0}, "mean_difference": -0.00333, "mean_absolute_difference_as_percent_of_the_mean_size": 6.3, "mean_absolute_difference_in_changes_between_members_as_percent_of_their_mean_size": 5.7}}}]}